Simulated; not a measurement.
{"formula": "Sr2ScSbO6", "space_group": "P2_1/c", "property": "Mössbauer parameters", "of": {"nucleus": "121Sb"}, "method": {"name": "r²SCAN", "program": "dft", "known_error": "In our tests its isomer shifts missed 16 measured ones by 0.5 mm/s on average, and its quadrupole couplings missed 83 measured ones of various elements, three of them Sb's, by 10% in the median."}, "notes": ["The parameters are for atoms at rest. The coupling is eQVzz, for a tabulated quadrupole moment Q of −543 mb (Stone, IAEA, INDC(NDS)-0833, 2021).", "The isomer shift is against InSb, from the density at the nucleus by a straight line that is fitted to measured shifts. In our tests that line put InSb itself at +0.47 mm/s, and not at zero. How well it ranks similar crystals hasn't been tested.", "Spin–orbit coupling is left out, which can move the gradients at and beside Sb. In our tests it moved some heavy elements' by next to nothing, and Bi's in Bi₂Se₃ by over half.", "The remaining notes are on the crystal's structure and ground state.", "The gap in r²SCAN is typically 20 to 30% too narrow, by our tests."], "values": {"sites": {"Sb": {"isomer_shift_mm_per_s": 8.62, "quadrupole_coupling_mm_per_s": -0.21, "Vzz_1e21_V_per_m2": 0.48, "asymmetry": 0.44, "Vzz_axis": "at 49° to its shortest bond (to O)"}}}, "structure": {"cell": {"a": 5.7, "b": 5.689, "c": 9.848, "beta": 125.3}, "sites": [["Sr", "4e", 0.254, 0.0166, 0.7503], ["Sc", "2a", 0, 0, 0], ["Sb", "2d", 0.5, 0, 0.5], ["O", "4e", 0.2001, 0.0074, 0.2568], ["O", "4e", 0.2642, 0.7213, 0.0296], ["O", "4e", 0.3098, 0.2333, 0.0297]], "relaxed_in": "r²SCAN", "starting_structure": "a calculated one from the Materials Project"}, "ground_state": {"method": "r²SCAN", "program": "dft", "energy_above_hull_meV_per_atom": 0, "magnetic_order": "none"}, "notes_on_the_results": {"notes": ["By Löwdin's projections, Sb's valence shell holds 0.91 s and 1.79 p electrons, of which the p orbital along the axis of Vzz holds 0.60 electrons, and the two across it 0.60 each on average. These counts move charge from anions to cations, so they compare only between sites with like neighbours, and to about 0.03 electron. So small an imbalance says little about the gradient. In a few test crystals an s electron was worth about −19 mm/s of shift, and a p electron +1."]}, "run_times": {"this_property": ["r²SCAN single point with electric field gradients (20 atoms, 150 k-points): 5 s on 16 vCPUs (AMD EPYC).", "r²SCAN single point (20 atoms, 150 k-points): 10 s on 16 vCPUs (AMD EPYC).", "Together these used 4.0 vCPU-minutes."]}}